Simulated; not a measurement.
{"formula": "YAlSe3", "space_group": "Pm", "property": "electric field gradients and quadrupole couplings", "method": {"name": "r²SCAN+rVV10", "program": "dft", "known_error": "In our tests on 74 crystals, 83 quadrupole couplings of various elements lay typically 10% from the measured ones, and within 25% four times in five, though small ones can be far off."}, "notes": ["The gradients are for atoms at rest. Vzz is the tensor's principal value of largest size. A coupling is the size of eQVzz/h, for the isotope's tabulated quadrupole moment Q (Stone, IAEA, INDC(NDS)-0833, 2021). A site's number counts its element's sites in the structure's order.", "The remaining notes are on the crystal's structure and ground state.", "The gap in r²SCAN+rVV10 is typically 20 to 30% too narrow, by our tests."], "caution": "Some of these results are doubtful; see the notes after them.", "values": {"sites": {"Y1": {"Vzz_1e21_V_per_m2": 5.84, "asymmetry": 0.15}, "Y2": {"Vzz_1e21_V_per_m2": 8.47, "asymmetry": 0.57}, "Al1": {"Vzz_1e21_V_per_m2": 1.12, "asymmetry": 0.86, "Vzz_axis": "at 85° to its shortest bond (to Se)", "isotope": "27Al", "quadrupole_coupling_size_MHz": 3.97, "highest_NQR_line_MHz": 1.07}, "Al2": {"Vzz_1e21_V_per_m2": -1.24, "asymmetry": 0.03, "Vzz_axis": "towards a neighbouring Se", "isotope": "27Al", "quadrupole_coupling_size_MHz": 4.41, "highest_NQR_line_MHz": 1.32}, "Se1": {"Vzz_1e21_V_per_m2": 13.4, "asymmetry": 0.8}, "Se2": {"Vzz_1e21_V_per_m2": 11.4, "asymmetry": 0.67}, "Se3": {"Vzz_1e21_V_per_m2": 12.4, "asymmetry": 0.89}, "Se4": {"Vzz_1e21_V_per_m2": -4.84, "asymmetry": 0.05}, "Se5": {"Vzz_1e21_V_per_m2": 10.5, "asymmetry": 0.33}, "Se6": {"Vzz_1e21_V_per_m2": 14.2, "asymmetry": 0.62}}}, "structure": {"cell": {"a": 7.236, "b": 3.883, "c": 9.793, "beta": 93.71}, "sites": [["Y", "1a", 0, 0, 0], ["Y", "1a", 0.3061, 0, 0.3614], ["Al", "1b", 0.0765, 0.5, 0.7204], ["Al", "1b", 0.7497, 0.5, 0.3478], ["Se", "1a", 0.2615, 0, 0.787], ["Se", "1a", 0.7037, 0, 0.2007], ["Se", "1b", 0.0466, 0.5, 0.4724], ["Se", "1b", 0.2189, 0.5, 0.1473], ["Se", "1b", 0.5251, 0.5, 0.506], ["Se", "1b", 0.8054, 0.5, 0.8431]], "relaxed_in": "r²SCAN+rVV10", "starting_structure": "a calculated one from the Alexandria database"}, "ground_state": {"method": "r²SCAN+rVV10", "program": "dft", "energy_above_hull_meV_per_atom": 30, "magnetic_order": "none"}, "notes_on_the_results": {"notes": ["By Löwdin's projections, Al1's p orbital along the axis of Vzz holds 0.55 electrons, and the two across it 0.57 each on average; Al2's p orbital along the axis of Vzz holds 0.57 electrons, and the two across it 0.56 each on average. These counts move charge from anions to cations, so they compare only between sites with like neighbours, and to about 0.03 electron. In our tests an imbalance of under 0.2 electron followed the gradient poorly.", "Where the asymmetry is near 1, Vzz's sign and axis say little."]}, "run_times": {"this_property": ["r²SCAN+rVV10 single point with electric field gradients (10 atoms, 140 k-points): 11 s on 16 vCPUs (AMD EPYC).", "r²SCAN+rVV10 single point (10 atoms, 140 k-points): 16 s on 16 vCPUs (AMD EPYC).", "Together these used 7.2 vCPU-minutes."]}}